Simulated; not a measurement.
{"formula": "MoSeS", "space_group": "P-3m1", "property": "effective masses", "method": {"name": "r²SCAN+rVV10 without spin–orbit coupling or phonons, as the bare bands' conductivity masses, averaged over each edge's carriers at 300 K", "program": "The DFT code and BoltzTraP2 26.3.1", "known_error": "In our tests against HSE06 with spin–orbit coupling, r²SCAN's mean masses were 8% off for the electrons of 12 semiconductors and 13% off for the holes of nine, which were mostly too light."}, "notes": ["A carrier's mass is the harmonic mean over directions.", "The distance to the next band is the least at one k-point, among the states within 0.1 eV of the edge.", "Coordinates of k are in the reciprocal axes of the conventional cell."], "caution": "The crystal's structure or ground state is in some doubt; see the notes after the results.", "values": {"electron_mass_mₑ": 0.68, "electron_masses_by_direction_mₑ": {"in the ab plane": 0.68, "along c": 0.66}, "electron_density_of_states_mass_mₑ": 2.2, "effective_density_of_conduction_states_at_300_K_per_cm3": 8e+19, "conduction_bottom_at": "near k = (0.18, 0.18, 0)", "distance_to_the_next_conduction_band_eV": 0.53, "hole_mass_mₑ": 1.0, "hole_masses_by_direction_mₑ": {"in the ab plane": 0.76, "along c": 3.0}, "hole_density_of_states_mass_mₑ": 1.0, "effective_density_of_valence_states_at_300_K_per_cm3": 2.7e+19, "valence_top_at": "Γ", "distance_to_the_next_valence_band_eV": 0.52}, "structure": {"cell": {"a": 3.238, "c": 12.775}, "sites": [["Mo", "2d", "1/3", "2/3", 0.2401], ["Se", "2d", "1/3", "2/3", 0.6276], ["S", "2d", "1/3", "2/3", 0.8791]], "relaxed_in": "r²SCAN+rVV10", "starting_structure": "a calculated one from the Open Quantum Materials Database"}, "ground_state": {"method": "r²SCAN+rVV10", "program": "dft", "energy_above_hull_meV_per_atom": 10, "magnetic_order": "none"}, "notes_on_the_results": {"notes": ["The remaining notes are on the crystal's structure and ground state.", "At its size, the gap in r²SCAN+rVV10 is typically 20 to 40% too narrow, by our tests, and can be under half the real one."]}, "run_times": {"this_property": ["r²SCAN+rVV10 single point with band energies (6 atoms, 225 k-points, bands at 77 k-points): 8 s on 4 vCPUs (AMD EPYC).", "r²SCAN+rVV10 single point with band energies, 4 runs (6 atoms, 225 k-points): from 6 s to 9 s (both of those: bands at 320 k-points) on 16 vCPUs (AMD EPYC), summing to 29 s.", "BoltzTraP2, band interpolation and Boltzmann transport (6 atoms, 3 bands, 520 irreducible k-points): 9 s on 4 vCPUs (Intel Xeon).", "Together these used 8.9 vCPU-minutes."]}}